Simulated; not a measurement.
{"material": "GdB₆ on AlGaSb₂(110)", "family": "metallic compounds on III–V and II–VI semiconductors", "design": {"semiconductor": "AlGaSb2", "face": "(110)", "contact": "GdB6"}, "name": "GdB₆ on AlGaSb₂(110)", "semiconductor": "AlGaSb2", "semiconductor_face": "(110)", "contact": "GdB6", "contact_structure": "relaxed from COD 1009053", "contact_space_group": "Pm-3m", "spin": "none, so any magnetic order is left out", "terminating_element": null, "segregated_element": null, "method": "Periodic cells of alternating semiconductor and contact, each with two interfaces and its own orientation of the contact, which takes the strain. The learned potential PET-MAD chose each cell's endings and arrangement. Our DFT code then relaxed all but the semiconductor's middle in r²SCAN (PAW, 480 eV). A barrier joins r²SCAN's Fermi level to the bulk's HSE06 band edges through the electrostatic potential in that middle, with spin–orbit coupling in the valence edge. It and the interface energy are means of the cell's two interfaces. The interface energy is against the bulk semiconductor and the strained contact, whose strain energy is the learned potential's, at the chemical potentials given, and against the pure element for any added atoms. A relaxation has settled once its forces are under 0.12 eV/Å and the next step promises under 0.03 eV, or once they are under 0.35 eV/Å and two steps have gained under 0.03 eV.", "check_against_measurements": {"summary": "This method failed its comparison with measurements on such contacts. Against 47 published barriers of cleanly laid contacts on III–V crystals, nearly all pure metals and two on an antimony-covered face, it was 0.30 eV off (root mean square), and 0.19 eV too low on average. The difference between two contacts on one crystal was 0.22 eV off, which is worse than the 0.17 eV of predicting none, though the difference between two semiconductors under one metal did beat that. These compounds, the ordered alloys and interface energies are unchecked. So these values are this method's, and aren't known to be a real contact's.", "properties": {}}, "notes": ["the 4f electrons of Gd are held in the core, as for a trivalent atom", "every interface is clean and at 0 K; the search lets the outer 3 to 4 Å of each crystal mix, which for a reactive metal can take up most or all of the contact, as that may be only 11 Å thick", "the search is short and can miss the lowest arrangement, and the barriers have no image lowering or band bending", "the k-mesh is shifted to leave out the zone's centre, so states at a band's very edge aren't sampled; a negative barrier means that the Fermi level lies in the band, and its size is rough", "VASP supplied the band edges' small steps from the k-mesh to the true extrema, and the spin–orbit shift", "the learned potential was given Y in place of Gd", "AlGaSb₂ is an ordered crystal, which stands for the alloy with equal parts", "a parent compound's calculated gap is 0.2 to 0.4 eV too narrow, so this crystal's is probably narrower than the real alloy's"], "caution": "Some of these results are doubtful; see the notes after them.", "electron_barrier_eV": 0.47, "hole_barrier_eV": 0.38, "hse06_band_gap_eV": 0.85, "interface_energy_J_per_m2": 0.84, "values_are": "means over the cells", "cells_without_a_result": 0, "barrier_standard_error_eV": 0.13, "barrier_standard_error_is": "from these cells' scatter", "chemical_potentials_against_the_elements_eV": {"Al": -0.33, "Ga": -0.33, "Sb": -0.17, "Gd": -1.75, "B": -0.29}, "cells": [{"contact_face": "(100)", "contact_strains_percent": [6.2, 0.4], "area_angstrom2": 107.2, "formula": "Al23B107Ga23Gd24Sb45", "electron_barrier_eV": 0.22, "hole_barrier_eV": 0.63, "interface_energy_J_per_m2": 0.9, "rough_electron_barriers_at_the_semiconductors_upper_and_lower_faces_from_the_field_in_its_middle_eV": [0.1, 0.34], "k_mesh": [4, 2, 1], "largest_force_eV_per_angstrom": 0.114, "relaxation_settled": true, "thickest_mixed_layer_angstrom": 0.0, "contact_atoms": 131, "contact_atoms_over_3.6_angstrom_from_the_semiconductors": 93, "structure_from_the_learned_potential": {"lattice_angstrom": [[0.0, 6.152, 0.0], [-17.433, 0.0, 0.0], [-4.198, -2.671, 37.835]], "species": ["B", "B", "B", "B", "B", "B", "B", "B", "B", "B", "B", "B", "B", "B", "B", "B", "B", "B", "B", "B", "B", "B", "B", "B", "B", "B", "B", "B", "B", "B", "B", "B", "B", "B", "B", "Gd", "Gd", "Gd", "Gd", "Gd", "Gd", "Ga", "Sb", "Sb", "Sb", "Ga", "Sb", "Al", "Sb", "Sb", "Al", "Al", "Al", "Sb", "Ga", "Ga", "Sb", "Ga", "Sb", "Sb", "Sb", "Ga", "Sb", "Al", "Sb", "Al", "Sb", "Al", "Sb", "Al", "Ga", "Sb", "Ga", "Sb", "Ga", "Sb", "Ga", "Sb", "Sb", "Al", "Sb", "Al", "Sb", "Al", "Sb", "Al", "Ga", "Sb", "Ga", "Sb", "Ga", "Sb", "Ga", "Sb", "Sb", "Al", "Sb", "Al", "Sb", "Al", "Sb", "Al", "Ga", "Sb", "Ga", "Sb", "Ga", "Sb", "Ga", "Sb", "Al", "Sb", "Sb", "Sb", "Al", "Sb", "Al", "Al", "Ga", "Ga", "Sb", "Sb", "Sb", "Ga", "Ga", "Sb", "Al", "Al", "Ga", "Sb", "Sb", "Al", "Gd", "Gd", "Gd", "Gd", "Gd", "Gd", "B", "B", "B", "B", "B", "B", "B", "B", "B", "B", "B", "B", "B", "B", "B", "B", "B", "B", "B", "B", "B", "B", "B", "B", "B", "B", "B", "B", "B", "B", "B", "B", "B", "B", "B", "B", "Gd", "Gd", "Gd", "Gd", "Gd", "Gd", "B", "B", "B", "B", "B", "B", "B", "B", "B", "B", "B", "B", "B", "B", "B", "B", "B", "B", "B", "B", "B", "B", "B", "B", "B", "B", "B", "B", "B", "B", "B", "B", "B", "B", "B", "B", "Gd", "Gd", "Gd", "Gd", "Gd", "Gd"], "cartesian_positions_angstrom": [[-15.444, 2.312, -16.165], [-12.498, 5.388, -16.135], [-3.848, 2.328, -16.08], [-9.56, 2.324, -16.025], [-6.742, 5.354, -15.968], [-0.895, 5.385, -16.066], [-2.903, 1.397, -14.928], [-14.558, 3.227, -14.987], [-14.537, 1.394, -14.991], [-13.408, 0.136, -14.959], [-2.913, 3.216, -14.899], [-13.428, 4.486, -14.957], [-16.312, 1.38, -14.949], [-10.517, 1.397, -14.888], [-16.327, 3.205, -14.933], [-11.648, 0.136, -14.908], [-4.682, 1.38, -14.864], [-10.49, 3.218, -14.853], [-11.621, 4.486, -14.895], [-5.821, 0.121, -14.803], [-1.777, 0.145, -14.857], [-0.014, 4.457, -14.868], [-1.798, 4.467, -14.864], [-4.691, 3.206, -14.813], [-0.007, 0.134, -14.848], [-8.741, 1.379, -14.77], [-7.6, 0.118, -14.747], [-5.824, 4.469, -14.745], [-8.721, 3.182, -14.721], [-7.585, 4.454, -14.693], [-15.379, 2.296, -13.71], [-3.743, 2.288, -13.617], [-12.58, 5.37, -13.646], [-9.746, 2.256, -13.545], [-6.656, 5.452, -13.436], [-12.592, 2.416, -13.43], [-0.886, 2.265, -13.368], [-15.486, 5.281, -13.367], [-6.627, 2.228, -13.236], [-3.772, 5.29, -13.238], [-9.597, 5.286, -13.21], [-12.677, 6.066, -11.652], [-15.073, 1.599, -11.571], [-3.301, 1.583, -11.506], [-10.332, 1.517, -11.426], [-6.552, 6.101, -11.271], [0.004, 4.773, -10.186], [-6.497, 2.591, -10.012], [-8.485, 4.532, -9.999], [-4.608, 4.622, -9.913], [-2.215, 3.289, -9.793], [-15.34, 3.269, -9.549], [-10.762, 3.249, -9.505], [-13.02, 4.651, -9.522], [-0.071, 6.11, -7.752], [-8.61, 6.025, -7.699], [-2.223, 1.579, -7.687], [-4.394, 6.128, -7.672], [-6.54, 1.498, -7.603], [-15.306, 1.52, -7.576], [-10.768, 1.486, -7.547], [-13.045, 0.148, -7.487], [-13.075, 4.62, -5.448], [-15.254, 3.076, -5.448], [-8.716, 4.62, -5.448], [-10.896, 3.076, -5.448], [-4.358, 4.62, -5.448], [-6.537, 3.076, -5.448], [0.0, 4.62, -5.448], [-2.179, 3.076, -5.448], [-13.075, 0.0, -3.269], [-15.254, 1.532, -3.269], [-8.716, 0.0, -3.269], [-10.896, 1.532, -3.269], [-4.358, 0.0, -3.269], [-6.537, 1.532, -3.269], [0.0, 0.0, -3.269], [-2.179, 1.532, -3.269], [-13.075, 4.62, -1.09], [-15.254, 3.076, -1.09], [-8.716, 4.62, -1.09], [-10.896, 3.076, -1.09], [-4.358, 4.62, -1.09], [-6.537, 3.076, -1.09], [0.0, 4.62, -1.09], [-2.179, 3.076, -1.09], [-13.075, 0.0, 1.09], [-15.254, 1.532, 1.09], [-8.716, 0.0, 1.09], [-10.896, 1.532, 1.09], [-4.358, 0.0, 1.09], [-6.537, 1.532, 1.09], [0.0, 0.0, 1.09], [-2.179, 1.532, 1.09], [-13.075, 4.62, 3.269], [-15.254, 3.076, 3.269], [-8.716, 4.62, 3.269], [-10.896, 3.076, 3.269], [-4.358, 4.62, 3.269], [-6.537, 3.076, 3.269], [0.0, 4.62, 3.269], [-2.179, 3.076, 3.269], [-13.075, 0.0, 5.448], [-15.254, 1.532, 5.448], [-8.716, 0.0, 5.448], [-10.896, 1.532, 5.448], [-4.358, 0.0, 5.448], [-6.537, 1.532, 5.448], [0.0, 0.0, 5.448], [-2.179, 1.532, 5.448], [-10.895, 3.255, 7.456], [-13.197, 4.565, 7.54], [-8.594, 4.57, 7.542], [-4.347, 4.615, 7.668], [-2.183, 3.097, 7.676], [-0.022, 4.626, 7.677], [-6.402, 2.956, 7.685], [-15.397, 2.966, 7.682], [-13.131, 0.238, 9.421], [-8.638, 0.247, 9.428], [-10.89, 1.673, 9.545], [-6.306, 1.43, 9.948], [-15.45, 1.426, 9.943], [-4.445, 5.488, 10.191], [-17.299, 5.495, 10.201], [-2.185, 2.479, 10.334], [-2.172, 6.047, 11.255], [-16.989, 3.145, 11.321], [-4.89, 3.214, 11.385], [-13.221, 4.835, 11.513], [-8.611, 4.832, 11.511], [-10.914, 3.214, 11.672], [-16.785, 5.674, 13.18], [-5.026, 5.707, 13.188], [-13.826, 2.495, 13.33], [-7.998, 2.485, 13.326], [-2.197, 2.672, 13.298], [-10.912, 5.891, 13.432], [-16.778, 2.691, 13.485], [-2.194, 5.778, 13.479], [-5.049, 2.682, 13.503], [-13.717, 5.688, 13.607], [-8.102, 5.687, 13.601], [-10.912, 2.559, 13.682], [-15.867, 1.726, 14.766], [-5.957, 1.722, 14.779], [-14.737, 0.441, 14.797], [-7.085, 0.437, 14.796], [-5.989, 3.537, 14.786], [-15.833, 3.536, 14.778], [-14.697, 4.791, 14.832], [-7.123, 4.792, 14.827], [-3.088, 4.848, 14.806], [-0.192, 1.763, 14.805], [-4.194, 1.763, 14.819], [-1.3, 4.848, 14.806], [-3.069, 0.501, 14.799], [-1.313, 0.5, 14.796], [-0.168, 3.577, 14.818], [-4.224, 3.578, 14.829], [-11.789, 3.543, 14.937], [-10.03, 3.542, 14.936], [-8.896, 4.807, 14.929], [-12.924, 4.808, 14.938], [-12.957, 0.474, 14.936], [-8.866, 0.473, 14.927], [-11.821, 1.74, 14.99], [-9.999, 1.74, 14.988], [-5.116, 2.667, 16.028], [-16.709, 2.666, 16.012], [-13.887, 5.723, 16.086], [-7.937, 5.723, 16.076], [-2.189, 5.764, 16.01], [-10.907, 2.678, 16.17], [-10.888, 6.122, 17.078], [-8.001, 3.059, 16.995], [-16.734, 6.141, 16.912], [-13.768, 3.054, 17.005], [-5.054, 6.141, 16.916], [-2.164, 3.072, 16.923], [-10.906, 2.736, 17.784], [-7.976, 5.802, 17.703], [-16.689, 2.725, 17.642], [-13.837, 5.798, 17.718], [-5.122, 2.725, 17.663], [-2.187, 5.808, 17.631], [-11.785, 3.645, 18.992], [-8.881, 0.568, 18.92], [-0.161, 3.64, 18.86], [-14.694, 0.562, 18.935], [-5.974, 3.648, 18.905], [-3.072, 0.572, 18.846], [-10.02, 3.637, 18.999], [-7.115, 0.57, 18.923], [-15.829, 3.639, 18.891], [-12.931, 0.566, 18.934], [-4.215, 3.647, 18.866], [-1.307, 0.57, 18.848], [-11.812, 1.835, 18.982], [-8.896, 4.909, 18.937], [-0.183, 1.838, 18.861], [-14.711, 4.91, 18.958], [-5.995, 1.838, 18.909], [-3.094, 4.916, 18.847], [-10.005, 1.836, 18.992], [-7.094, 4.918, 18.941], [-15.809, 1.832, 18.884], [-12.906, 4.915, 18.952], [-4.193, 1.84, 18.88], [-1.286, 4.913, 18.858], [-10.923, 2.714, 20.228], [-8.009, 5.826, 20.14], [-16.718, 2.725, 20.083], [-13.789, 5.826, 20.173], [-5.076, 2.743, 20.124], [-2.206, 5.817, 20.058], [-10.851, 6.151, 20.966], [-7.804, 3.041, 20.963], [-16.737, 6.153, 20.82], [-13.8, 3.093, 20.952], [-5.086, 6.187, 20.923], [-2.315, 3.066, 20.871]]}, "structure_relaxed_in_r2scan": {"lattice_angstrom": [[0.0, 6.152, 0.0], [-17.433, 0.0, 0.0], [-4.314, -2.585, 37.985]], "species": ["B", "B", "B", "B", "B", "B", "B", "B", "B", "B", "B", "B", "B", "B", "B", "B", "B", "B", "B", "B", "B", "B", "B", "B", "B", "B", "B", "B", "B", "B", "B", "B", "B", "B", "B", "Gd", "Gd", "Gd", "Gd", "Gd", "Gd", "Ga", "Sb", "Sb", "Sb", "Ga", "Sb", "Al", "Sb", "Sb", "Al", "Al", "Al", "Sb", "Ga", "Ga", "Sb", "Ga", "Sb", "Sb", "Sb", "Ga", "Sb", "Al", "Sb", "Al", "Sb", "Al", "Sb", "Al", "Ga", "Sb", "Ga", "Sb", "Ga", "Sb", "Ga", "Sb", "Sb", "Al", "Sb", "Al", "Sb", "Al", "Sb", "Al", "Ga", "Sb", "Ga", "Sb", "Ga", "Sb", "Ga", "Sb", "Sb", "Al", "Sb", "Al", "Sb", "Al", "Sb", "Al", "Ga", "Sb", "Ga", "Sb", "Ga", "Sb", "Ga", "Sb", "Al", "Sb", "Sb", "Sb", "Al", "Sb", "Al", "Al", "Ga", "Ga", "Sb", "Sb", "Sb", "Ga", "Ga", "Sb", "Al", "Al", "Ga", "Sb", "Sb", "Al", "Gd", "Gd", "Gd", "Gd", "Gd", "Gd", "B", "B", "B", "B", "B", "B", "B", "B", "B", "B", "B", "B", "B", "B", "B", "B", "B", "B", "B", "B", "B", "B", "B", "B", "B", "B", "B", "B", "B", "B", "B", "B", "B", "B", "B", "B", "Gd", "Gd", "Gd", "Gd", "Gd", "Gd", "B", "B", "B", "B", "B", "B", "B", "B", "B", "B", "B", "B", "B", "B", "B", "B", "B", "B", "B", "B", "B", "B", "B", "B", "B", "B", "B", "B", "B", "B", "B", "B", "B", "B", "B", "B", "Gd", "Gd", "Gd", "Gd", "Gd", "Gd"], "cartesian_positions_angstrom": [[-15.313, 2.083, -16.206], [-12.418, 5.176, -16.174], [-3.754, 2.063, -16.099], [-9.477, 2.075, -16.078], [-6.609, 5.168, -16.031], [-0.813, 5.16, -16.067], [-2.784, 1.181, -14.924], [-14.459, 3.029, -15.012], [-14.448, 1.17, -15.002], [-13.327, -0.069, -14.986], [-2.786, 2.98, -14.92], [-13.346, 4.29, -14.963], [-16.231, 1.172, -14.983], [-10.422, 1.18, -14.914], [-16.256, 2.976, -14.963], [-11.54, -0.073, -14.938], [-4.566, 1.15, -14.841], [-10.41, 3.011, -14.909], [-11.519, 4.292, -14.93], [-5.696, -0.098, -14.797], [-1.677, -0.092, -14.831], [0.072, 4.245, -14.851], [-1.687, 4.252, -14.833], [-4.581, 2.995, -14.867], [0.091, -0.098, -14.848], [-8.632, 1.162, -14.807], [-7.5, -0.095, -14.78], [-5.696, 4.259, -14.826], [-8.61, 2.978, -14.803], [-7.496, 4.251, -14.798], [-15.291, 2.1, -13.74], [-3.655, 2.102, -13.641], [-12.478, 5.192, -13.661], [-9.632, 2.078, -13.596], [-6.574, 5.154, -13.483], [-12.501, 2.193, -13.411], [-0.773, 2.038, -13.318], [-15.368, 5.093, -13.294], [-6.52, 2.112, -13.141], [-3.709, 5.091, -13.146], [-9.51, 5.098, -13.212], [-12.501, 5.932, -11.678], [-15.039, 1.499, -11.584], [-3.408, 1.543, -11.488], [-10.114, 1.406, -11.444], [-6.594, 5.768, -11.39], [-0.056, 4.786, -10.201], [-6.405, 2.556, -10.005], [-8.438, 4.462, -9.822], [-4.587, 4.604, -9.796], [-2.242, 3.245, -9.801], [-15.383, 3.246, -9.634], [-10.745, 3.176, -9.605], [-13.02, 4.573, -9.557], [-0.066, 6.094, -7.754], [-8.625, 6.061, -7.666], [-2.198, 1.574, -7.668], [-4.38, 6.152, -7.636], [-6.53, 1.49, -7.584], [-15.31, 1.523, -7.602], [-10.8, 1.491, -7.56], [-13.052, 0.112, -7.529], [-13.075, 4.62, -5.448], [-15.254, 3.076, -5.448], [-8.716, 4.62, -5.448], [-10.896, 3.076, -5.448], [-4.358, 4.62, -5.448], [-6.537, 3.076, -5.448], [0.0, 4.62, -5.448], [-2.179, 3.076, -5.448], [-13.075, 0.0, -3.269], [-15.254, 1.532, -3.269], [-8.716, 0.0, -3.269], [-10.896, 1.532, -3.269], [-4.358, 0.0, -3.269], [-6.537, 1.532, -3.269], [0.0, 0.0, -3.269], [-2.179, 1.532, -3.269], [-13.075, 4.62, -1.09], [-15.254, 3.076, -1.09], [-8.716, 4.62, -1.09], [-10.896, 3.076, -1.09], [-4.358, 4.62, -1.09], [-6.537, 3.076, -1.09], [0.0, 4.62, -1.09], [-2.179, 3.076, -1.09], [-13.075, 0.0, 1.09], [-15.254, 1.532, 1.09], [-8.716, 0.0, 1.09], [-10.896, 1.532, 1.09], [-4.358, 0.0, 1.09], [-6.537, 1.532, 1.09], [0.0, 0.0, 1.09], [-2.179, 1.532, 1.09], [-13.075, 4.62, 3.269], [-15.254, 3.076, 3.269], [-8.716, 4.62, 3.269], [-10.896, 3.076, 3.269], [-4.358, 4.62, 3.269], [-6.537, 3.076, 3.269], [0.0, 4.62, 3.269], [-2.179, 3.076, 3.269], [-13.075, 0.0, 5.448], [-15.254, 1.532, 5.448], [-8.716, 0.0, 5.448], [-10.896, 1.532, 5.448], [-4.358, 0.0, 5.448], [-6.537, 1.532, 5.448], [0.0, 0.0, 5.448], [-2.179, 1.532, 5.448], [-10.891, 3.252, 7.488], [-13.168, 4.625, 7.588], [-8.616, 4.634, 7.596], [-4.325, 4.593, 7.647], [-2.177, 3.046, 7.674], [-0.04, 4.602, 7.646], [-6.427, 3.002, 7.655], [-15.368, 3.009, 7.647], [-13.147, 0.284, 9.532], [-8.62, 0.3, 9.544], [-10.89, 1.686, 9.597], [-6.203, 1.368, 9.8], [-15.555, 1.35, 9.775], [-4.424, 5.313, 10.216], [-17.347, 5.332, 10.211], [-2.152, 2.468, 10.35], [-2.18, 5.92, 11.306], [-16.874, 3.014, 11.397], [-5.046, 3.087, 11.473], [-13.306, 4.832, 11.566], [-8.523, 4.836, 11.573], [-10.915, 3.219, 11.72], [-16.751, 5.684, 13.195], [-5.09, 5.702, 13.213], [-13.813, 2.452, 13.349], [-8.024, 2.466, 13.369], [-2.215, 2.617, 13.293], [-10.916, 5.772, 13.454], [-16.745, 2.617, 13.545], [-2.209, 5.72, 13.52], [-5.112, 2.613, 13.583], [-13.741, 5.635, 13.683], [-8.096, 5.635, 13.692], [-10.918, 2.533, 13.725], [-15.859, 1.668, 14.862], [-5.988, 1.669, 14.894], [-14.744, 0.39, 14.901], [-7.099, 0.392, 14.915], [-6.008, 3.483, 14.887], [-15.836, 3.48, 14.854], [-14.714, 4.726, 14.908], [-7.128, 4.73, 14.921], [-3.11, 4.784, 14.828], [-0.206, 1.698, 14.858], [-4.207, 1.698, 14.884], [-1.304, 4.782, 14.827], [-3.101, 0.429, 14.858], [-1.311, 0.429, 14.851], [-0.197, 3.507, 14.86], [-4.218, 3.51, 14.881], [-11.817, 3.476, 15.01], [-10.025, 3.476, 15.017], [-8.91, 4.732, 15.005], [-12.931, 4.732, 14.997], [-12.944, 0.41, 15.005], [-8.9, 0.411, 15.012], [-11.827, 1.679, 15.023], [-10.015, 1.679, 15.029], [-5.102, 2.597, 16.129], [-16.736, 2.595, 16.093], [-13.872, 5.634, 16.176], [-7.969, 5.639, 16.18], [-2.206, 5.662, 16.067], [-10.925, 2.589, 16.24], [-10.912, 5.64, 16.939], [-7.983, 2.607, 16.868], [-16.771, 5.617, 16.74], [-13.884, 2.609, 16.84], [-5.078, 5.617, 16.768], [-2.186, 2.598, 16.792], [-10.926, 2.578, 17.864], [-7.994, 5.651, 17.813], [-16.719, 2.575, 17.731], [-13.842, 5.649, 17.814], [-5.122, 2.578, 17.777], [-2.212, 5.647, 17.704], [-11.812, 3.472, 19.074], [-8.907, 0.394, 19.034], [-0.194, 3.467, 18.952], [-14.718, 0.395, 19.035], [-6.001, 3.469, 19.024], [-3.101, 0.394, 18.942], [-10.027, 3.469, 19.072], [-7.126, 0.395, 19.047], [-15.844, 3.469, 18.981], [-12.937, 0.398, 19.04], [-4.222, 3.468, 19.001], [-1.316, 0.393, 18.926], [-11.81, 1.672, 19.077], [-8.903, 4.745, 19.028], [-0.19, 1.669, 18.947], [-14.717, 4.745, 19.038], [-5.999, 1.67, 19.022], [-3.097, 4.744, 18.946], [-10.033, 1.671, 19.075], [-7.126, 4.745, 19.044], [-15.845, 1.668, 18.975], [-12.938, 4.747, 19.04], [-4.227, 1.669, 18.995], [-1.32, 4.743, 18.931], [-10.916, 2.581, 20.311], [-8.033, 5.643, 20.255], [-16.744, 2.569, 20.182], [-13.813, 5.652, 20.267], [-5.103, 2.571, 20.256], [-2.205, 5.652, 20.15], [-10.931, 5.571, 21.262], [-7.919, 2.643, 21.263], [-16.779, 5.637, 21.081], [-13.76, 2.65, 21.235], [-5.074, 5.591, 21.122], [-2.287, 2.605, 21.179]]}}, {"contact_face": "(100)", "contact_strains_percent": [6.4, 0.2], "area_angstrom2": 107.2, "formula": "Al22B108Ga24Gd24Sb52", "electron_barrier_eV": 0.55, "hole_barrier_eV": 0.29, "interface_energy_J_per_m2": 0.71, "rough_electron_barriers_at_the_semiconductors_upper_and_lower_faces_from_the_field_in_its_middle_eV": [0.62, 0.48], "depth_of_the_deepest_atom_whose_bonding_differs_from_the_bulks_angstrom": 4.2, "k_mesh": [4, 2, 1], "largest_force_eV_per_angstrom": 0.223, "relaxation_settled": false, "thickest_mixed_layer_angstrom": 0.0, "contact_atoms": 132, "contact_atoms_over_3.6_angstrom_from_the_semiconductors": 97, "structure_from_the_learned_potential": {"lattice_angstrom": [[8.716, 0.0, 0.0], [0.0, 12.304, 0.0], [-0.026, -3.881, 39.925]], "species": ["B", "B", "B", "B", "B", "B", "B", "B", "B", "B", "B", "B", "B", "B", "B", "B", "B", "B", "B", "B", "B", "B", "B", "B", "B", "B", "B", "B", "B", "B", "B", "B", "B", "B", "B", "B", "Gd", "Gd", "Gd", "Gd", "Gd", "Gd", "Sb", "Sb", "Ga", "Ga", "Sb", "Sb", "Sb", "Sb", "Sb", "Sb", "Al", "Ga", "Ga", "Al", "Sb", "Sb", "Al", "Al", "Sb", "Sb", "Al", "Sb", "Sb", "Ga", "Ga", "Sb", "Sb", "Ga", "Ga", "Sb", "Al", "Sb", "Al", "Sb", "Al", "Sb", "Al", "Ga", "Sb", "Ga", "Sb", "Ga", "Sb", "Ga", "Sb", "Sb", "Al", "Sb", "Al", "Sb", "Al", "Sb", "Al", "Ga", "Sb", "Ga", "Sb", "Ga", "Sb", "Ga", "Sb", "Sb", "Al", "Sb", "Al", "Sb", "Al", "Sb", "Al", "Ga", "Sb", "Ga", "Sb", "Ga", "Sb", "Ga", "Sb", "Sb", "Sb", "Sb", "Al", "Al", "Al", "Al", "Sb", "Ga", "Ga", "Al", "Sb", "Sb", "Sb", "Sb", "Sb", "Sb", "Sb", "Sb", "Ga", "Ga", "Gd", "Gd", "Gd", "Gd", "Gd", "Gd", "B", "B", "B", "B", "B", "B", "B", "B", "B", "B", "B", "B", "B", "B", "B", "B", "B", "B", "B", "B", "B", "B", "B", "B", "B", "B", "B", "B", "B", "B", "B", "B", "B", "B", "B", "B", "Gd", "Gd", "Gd", "Gd", "Gd", "Gd", "B", "B", "B", "B", "B", "B", "B", "B", "B", "B", "B", "B", "B", "B", "B", "B", "B", "B", "B", "B", "B", "B", "B", "B", "B", "B", "B", "B", "B", "B", "B", "B", "B", "B", "B", "B", "Gd", "Gd", "Gd", "Gd", "Gd", "Gd"], "cartesian_positions_angstrom": [[8.696, 7.715, -18.187], [4.354, 7.714, -18.181], [4.347, 11.831, -18.167], [8.682, 11.824, -18.175], [-0.012, 3.55, -18.171], [4.344, 3.551, -18.162], [8.712, 6.464, -17.005], [4.358, 6.466, -16.998], [8.716, 4.82, -17.01], [4.356, 4.822, -17.004], [3.048, 11.792, -16.99], [1.304, 11.789, -16.996], [3.061, 7.684, -16.989], [4.353, 10.579, -16.969], [8.703, 10.577, -16.971], [1.307, 7.683, -16.995], [7.408, 11.808, -16.959], [7.418, 7.697, -16.973], [5.662, 11.81, -16.958], [5.666, 7.697, -16.972], [4.358, 8.925, -16.949], [8.71, 8.923, -16.951], [3.057, 3.586, -16.953], [1.315, 3.585, -16.961], [7.419, 3.593, -16.956], [5.668, 3.596, -16.955], [-0.002, 0.729, -16.905], [4.352, 0.731, -16.896], [0.002, 2.37, -16.88], [4.359, 2.372, -16.87], [4.352, 7.664, -15.701], [0.025, 7.66, -15.706], [0.012, 11.793, -15.688], [4.35, 11.792, -15.682], [4.335, 3.67, -15.67], [0.042, 3.664, -15.674], [6.559, 5.647, -15.401], [2.174, 5.613, -15.367], [6.553, 1.554, -15.33], [2.184, 9.693, -15.351], [2.175, 1.407, -15.286], [6.52, 9.739, -15.272], [0.089, 11.015, -13.601], [4.254, 11.019, -13.594], [4.409, 7.268, -13.59], [8.687, 7.276, -13.59], [4.466, 4.325, -13.467], [8.632, 4.312, -13.466], [6.548, 8.277, -12.428], [2.191, 7.606, -12.136], [6.536, 1.735, -12.107], [2.179, 1.786, -12.009], [2.189, 4.88, -11.846], [8.704, 0.345, -11.554], [4.368, 0.349, -11.547], [6.542, 3.264, -9.94], [0.065, 4.744, -9.874], [4.304, 4.739, -9.865], [6.543, 9.225, -9.883], [2.183, 9.215, -9.869], [0.008, 10.762, -9.72], [4.36, 10.761, -9.719], [2.182, 3.125, -9.626], [6.541, 1.633, -7.725], [6.539, 7.69, -7.671], [0.018, 6.151, -7.652], [4.34, 6.153, -7.649], [2.18, 7.712, -7.646], [2.182, 1.468, -7.576], [8.668, 0.025, -7.573], [4.411, 0.025, -7.574], [8.716, 10.772, -5.448], [6.537, 9.228, -5.448], [8.716, 4.62, -5.448], [6.537, 3.076, -5.448], [4.358, 10.772, -5.448], [2.179, 9.228, -5.448], [4.358, 4.62, -5.448], [2.179, 3.076, -5.448], [8.716, 0.0, -3.269], [6.537, 7.684, -3.269], [8.716, 6.152, -3.269], [6.537, 1.532, -3.269], [4.358, 0.0, -3.269], [2.179, 7.684, -3.269], [4.358, 6.152, -3.269], [2.179, 1.532, -3.269], [8.716, 10.772, -1.09], [6.537, 9.228, -1.09], [8.716, 4.62, -1.09], [6.537, 3.076, -1.09], [4.358, 10.772, -1.09], [2.179, 9.228, -1.09], [4.358, 4.62, -1.09], [2.179, 3.076, -1.09], [8.716, 0.0, 1.09], [6.537, 7.684, 1.09], [8.716, 6.152, 1.09], [6.537, 1.532, 1.09], [4.358, 0.0, 1.09], [2.179, 7.684, 1.09], [4.358, 6.152, 1.09], [2.179, 1.532, 1.09], [8.716, 10.772, 3.269], [6.537, 9.228, 3.269], [8.716, 4.62, 3.269], [6.537, 3.076, 3.269], [4.358, 10.772, 3.269], [2.179, 9.228, 3.269], [4.358, 4.62, 3.269], [2.179, 3.076, 3.269], [8.716, 0.0, 5.448], [6.537, 7.684, 5.448], [8.716, 6.152, 5.448], [6.537, 1.532, 5.448], [4.358, 0.0, 5.448], [2.179, 7.684, 5.448], [4.358, 6.152, 5.448], [2.179, 1.532, 5.448], [4.355, 4.492, 7.489], [0.002, 10.672, 7.539], [4.36, 10.71, 7.57], [6.697, 3.191, 7.605], [2.01, 3.192, 7.605], [2.188, 9.17, 7.677], [6.533, 9.17, 7.675], [8.714, 4.904, 7.763], [4.348, 0.39, 9.28], [8.705, 0.21, 9.382], [4.364, 5.929, 9.688], [6.587, 1.692, 9.818], [2.115, 1.688, 9.816], [6.457, 7.67, 9.994], [2.276, 7.678, 10.001], [0.004, 4.336, 11.371], [4.352, 3.869, 11.433], [0.029, 10.944, 11.445], [4.408, 11.199, 11.459], [0.011, 7.273, 11.475], [4.374, 8.489, 11.51], [6.609, 2.028, 13.069], [2.12, 2.017, 13.067], [2.225, 5.751, 13.255], [6.52, 5.756, 13.264], [6.564, 9.938, 13.285], [2.198, 9.938, 13.278], [0.018, 11.953, 13.502], [0.016, 7.839, 13.568], [4.378, 7.928, 13.579], [4.373, 11.943, 13.564], [0.018, 3.874, 13.589], [4.382, 3.904, 13.63], [0.01, 0.932, 14.705], [4.37, 0.942, 14.72], [0.006, 2.576, 14.768], [4.367, 2.586, 14.773], [7.428, 12.026, 14.787], [1.314, 12.026, 14.805], [5.673, 12.029, 14.827], [0.01, 9.12, 14.819], [3.066, 12.032, 14.809], [1.316, 7.881, 14.852], [4.364, 6.686, 14.852], [5.674, 7.9, 14.868], [7.428, 7.882, 14.844], [3.069, 7.898, 14.85], [0.007, 10.784, 14.841], [1.32, 3.809, 14.897], [4.362, 9.138, 14.883], [0.004, 6.662, 14.883], [4.361, 10.789, 14.886], [7.422, 3.808, 14.888], [5.681, 3.812, 14.911], [3.061, 3.806, 14.892], [0.005, 5.028, 14.906], [4.361, 5.05, 14.91], [-0.016, 12.055, 16.009], [4.342, 12.077, 16.029], [-0.006, 7.914, 16.056], [4.345, 7.905, 16.07], [-0.007, 3.754, 16.067], [4.345, 3.767, 16.074], [1.76, 1.745, 16.916], [1.766, 9.975, 16.938], [1.769, 5.861, 16.958], [6.124, 1.761, 16.934], [6.126, 9.982, 16.966], [6.124, 5.874, 16.969], [4.285, 3.787, 17.695], [4.281, 12.059, 17.668], [4.281, 7.904, 17.69], [-0.069, 3.779, 17.686], [-0.079, 12.048, 17.653], [-0.073, 7.92, 17.677], [2.976, 3.81, 18.909], [2.973, 12.018, 18.893], [2.971, 7.919, 18.906], [7.333, 3.809, 18.898], [7.33, 12.017, 18.888], [7.328, 7.92, 18.892], [4.267, 5.042, 18.901], [4.266, 0.941, 18.929], [4.264, 9.149, 18.888], [-0.094, 5.04, 18.886], [-0.092, 0.938, 18.914], [-0.094, 9.149, 18.885], [4.269, 2.582, 18.933], [4.265, 10.792, 18.872], [4.263, 6.688, 18.92], [-0.091, 2.579, 18.925], [-0.094, 10.79, 18.868], [-0.098, 6.688, 18.899], [5.591, 3.812, 18.912], [5.587, 12.018, 18.903], [5.586, 7.921, 18.91], [1.232, 3.808, 18.911], [1.228, 12.014, 18.894], [1.226, 7.92, 18.909], [4.286, 3.829, 20.128], [4.277, 11.984, 20.127], [4.28, 7.941, 20.13], [-0.083, 3.829, 20.12], [-0.082, 11.984, 20.118], [-0.094, 7.934, 20.12], [1.754, 1.755, 20.856], [1.747, 9.944, 20.91], [1.738, 5.871, 20.867], [6.118, 1.771, 20.872], [6.112, 9.956, 20.905], [6.109, 5.882, 20.9]]}, "structure_relaxed_in_r2scan": {"lattice_angstrom": [[8.716, 0.0, 0.0], [0.0, 12.304, 0.0], [-0.115, -3.872, 40.188]], "species": ["B", "B", "B", "B", "B", "B", "B", "B", "B", "B", "B", "B", "B", "B", "B", "B", "B", "B", "B", "B", "B", "B", "B", "B", "B", "B", "B", "B", "B", "B", "B", "B", "B", "B", "B", "B", "Gd", "Gd", "Gd", "Gd", "Gd", "Gd", "Sb", "Sb", "Ga", "Ga", "Sb", "Sb", "Sb", "Sb", "Sb", "Sb", "Al", "Ga", "Ga", "Al", "Sb", "Sb", "Al", "Al", "Sb", "Sb", "Al", "Sb", "Sb", "Ga", "Ga", "Sb", "Sb", "Ga", "Ga", "Sb", "Al", "Sb", "Al", "Sb", "Al", "Sb", "Al", "Ga", "Sb", "Ga", "Sb", "Ga", "Sb", "Ga", "Sb", "Sb", "Al", "Sb", "Al", "Sb", "Al", "Sb", "Al", "Ga", "Sb", "Ga", "Sb", "Ga", "Sb", "Ga", "Sb", "Sb", "Al", "Sb", "Al", "Sb", "Al", "Sb", "Al", "Ga", "Sb", "Ga", "Sb", "Ga", "Sb", "Ga", "Sb", "Sb", "Sb", "Sb", "Al", "Al", "Al", "Al", "Sb", "Ga", "Ga", "Al", "Sb", "Sb", "Sb", "Sb", "Sb", "Sb", "Sb", "Sb", "Ga", "Ga", "Gd", "Gd", "Gd", "Gd", "Gd", "Gd", "B", "B", "B", "B", "B", "B", "B", "B", "B", "B", "B", "B", "B", "B", "B", "B", "B", "B", "B", "B", "B", "B", "B", "B", "B", "B", "B", "B", "B", "B", "B", "B", "B", "B", "B", "B", "Gd", "Gd", "Gd", "Gd", "Gd", "Gd", "B", "B", "B", "B", "B", "B", "B", "B", "B", "B", "B", "B", "B", "B", "B", "B", "B", "B", "B", "B", "B", "B", "B", "B", "B", "B", "B", "B", "B", "B", "B", "B", "B", "B", "B", "B", "Gd", "Gd", "Gd", "Gd", "Gd", "Gd"], "cartesian_positions_angstrom": [[8.724, 7.702, -18.307], [4.368, 7.695, -18.307], [4.342, 11.799, -18.285], [8.705, 11.798, -18.281], [-0.023, 3.542, -18.274], [4.35, 3.54, -18.273], [8.72, 6.453, -17.103], [4.369, 6.448, -17.1], [8.713, 4.809, -17.092], [4.359, 4.804, -17.089], [3.03, 11.781, -17.077], [1.295, 11.784, -17.064], [3.063, 7.669, -17.092], [4.34, 10.554, -17.068], [8.721, 10.557, -17.059], [1.317, 7.676, -17.083], [7.394, 11.779, -17.066], [7.426, 7.689, -17.092], [5.65, 11.78, -17.06], [5.676, 7.693, -17.08], [4.362, 8.91, -17.055], [8.737, 8.912, -17.05], [3.041, 3.569, -17.065], [1.307, 3.576, -17.062], [7.406, 3.576, -17.037], [5.661, 3.578, -17.035], [-0.013, 0.715, -17.014], [4.346, 0.715, -17.017], [-0.012, 2.354, -16.977], [4.345, 2.354, -16.979], [4.363, 7.654, -15.806], [0.013, 7.656, -15.804], [-0.019, 11.78, -15.785], [4.329, 11.782, -15.794], [4.316, 3.64, -15.758], [0.049, 3.646, -15.758], [6.55, 5.644, -15.473], [2.195, 5.596, -15.465], [6.508, 1.431, -15.286], [2.267, 9.691, -15.377], [2.174, 1.438, -15.293], [6.647, 9.724, -15.316], [0.236, 11.18, -13.668], [4.458, 11.165, -13.677], [4.416, 7.299, -13.709], [8.698, 7.269, -13.712], [4.446, 4.234, -13.548], [8.627, 4.251, -13.549], [6.573, 8.2, -12.482], [2.197, 7.628, -12.242], [6.482, 1.744, -12.034], [2.114, 1.796, -11.97], [2.185, 4.877, -11.887], [8.632, 0.37, -11.513], [4.299, 0.386, -11.524], [6.539, 3.297, -9.899], [0.086, 4.762, -9.869], [4.265, 4.745, -9.864], [6.532, 9.19, -9.908], [2.178, 9.2, -9.891], [-0.005, 10.731, -9.742], [4.349, 10.74, -9.757], [2.167, 3.13, -9.568], [6.535, 1.619, -7.719], [6.53, 7.678, -7.676], [0.017, 6.161, -7.631], [4.326, 6.161, -7.633], [2.171, 7.711, -7.653], [2.177, 1.432, -7.566], [8.663, -0.001, -7.588], [4.408, -0.003, -7.592], [8.716, 10.772, -5.448], [6.537, 9.228, -5.448], [8.716, 4.62, -5.448], [6.537, 3.076, -5.448], [4.358, 10.772, -5.448], [2.179, 9.228, -5.448], [4.358, 4.62, -5.448], [2.179, 3.076, -5.448], [8.716, 0.0, -3.269], [6.537, 7.684, -3.269], [8.716, 6.152, -3.269], [6.537, 1.532, -3.269], [4.358, 0.0, -3.269], [2.179, 7.684, -3.269], [4.358, 6.152, -3.269], [2.179, 1.532, -3.269], [8.716, 10.772, -1.09], [6.537, 9.228, -1.09], [8.716, 4.62, -1.09], [6.537, 3.076, -1.09], [4.358, 10.772, -1.09], [2.179, 9.228, -1.09], [4.358, 4.62, -1.09], [2.179, 3.076, -1.09], [8.716, 0.0, 1.09], [6.537, 7.684, 1.09], [8.716, 6.152, 1.09], [6.537, 1.532, 1.09], [4.358, 0.0, 1.09], [2.179, 7.684, 1.09], [4.358, 6.152, 1.09], [2.179, 1.532, 1.09], [8.716, 10.772, 3.269], [6.537, 9.228, 3.269], [8.716, 4.62, 3.269], [6.537, 3.076, 3.269], [4.358, 10.772, 3.269], [2.179, 9.228, 3.269], [4.358, 4.62, 3.269], [2.179, 3.076, 3.269], [8.716, 0.0, 5.448], [6.537, 7.684, 5.448], [8.716, 6.152, 5.448], [6.537, 1.532, 5.448], [4.358, 0.0, 5.448], [2.179, 7.684, 5.448], [4.358, 6.152, 5.448], [2.179, 1.532, 5.448], [4.352, 4.547, 7.535], [-0.008, 10.662, 7.556], [4.349, 10.726, 7.595], [6.694, 3.224, 7.586], [2.013, 3.223, 7.582], [2.188, 9.17, 7.671], [6.51, 9.171, 7.674], [8.714, 4.94, 7.773], [4.344, 0.424, 9.299], [8.707, 0.226, 9.361], [4.339, 5.904, 9.804], [6.6, 1.706, 9.781], [2.093, 1.706, 9.781], [6.392, 7.73, 10.101], [2.269, 7.717, 10.093], [0.002, 4.304, 11.435], [4.373, 3.817, 11.517], [-0.018, 11.086, 11.536], [4.35, 11.304, 11.556], [-0.029, 7.26, 11.568], [4.322, 8.538, 11.627], [6.539, 1.917, 13.104], [2.203, 1.935, 13.087], [2.178, 5.787, 13.32], [6.498, 5.776, 13.312], [6.555, 9.956, 13.343], [2.143, 9.959, 13.352], [-0.024, 11.968, 13.626], [-0.042, 7.848, 13.666], [4.316, 7.949, 13.682], [4.334, 11.978, 13.673], [-0.034, 3.863, 13.658], [4.321, 3.901, 13.714], [-0.022, 0.936, 14.837], [4.334, 0.955, 14.853], [-0.028, 2.573, 14.854], [4.327, 2.593, 14.879], [7.39, 12.02, 14.924], [1.281, 12.022, 14.931], [5.639, 12.03, 14.956], [-0.036, 9.122, 14.932], [3.028, 12.03, 14.943], [1.268, 7.884, 14.959], [4.322, 6.698, 14.955], [5.628, 7.91, 14.963], [7.373, 7.888, 14.952], [3.019, 7.91, 14.965], [-0.028, 10.78, 14.954], [1.279, 3.806, 14.964], [4.324, 9.147, 14.984], [-0.046, 6.665, 14.984], [4.331, 10.794, 14.976], [7.371, 3.803, 14.958], [5.64, 3.811, 14.982], [3.01, 3.822, 14.973], [-0.044, 5.028, 14.983], [4.323, 5.059, 14.998], [-0.029, 12.049, 16.154], [4.322, 12.064, 16.168], [-0.044, 7.908, 16.183], [4.32, 7.914, 16.194], [-0.035, 3.759, 16.167], [4.32, 3.786, 16.181], [2.203, 1.771, 16.826], [2.325, 9.957, 16.986], [1.786, 5.828, 16.987], [6.655, 1.76, 16.856], [6.687, 9.95, 16.962], [6.214, 5.836, 16.972], [4.278, 3.782, 17.811], [4.281, 12.051, 17.807], [4.28, 7.902, 17.818], [-0.078, 3.776, 17.803], [-0.068, 12.044, 17.799], [-0.08, 7.914, 17.812], [2.967, 3.81, 19.028], [2.966, 12.011, 19.037], [2.964, 7.91, 19.031], [7.328, 3.812, 19.029], [7.323, 12.011, 19.027], [7.324, 7.909, 19.037], [4.265, 5.037, 19.024], [4.266, 0.94, 19.061], [4.263, 9.142, 19.038], [-0.094, 5.036, 19.014], [-0.094, 0.939, 19.056], [-0.096, 9.143, 19.039], [4.267, 2.576, 19.049], [4.263, 10.786, 19.019], [4.266, 6.681, 19.045], [-0.09, 2.576, 19.051], [-0.098, 10.786, 19.018], [-0.095, 6.682, 19.036], [5.57, 3.795, 19.041], [5.568, 12.021, 19.041], [5.569, 7.916, 19.044], [1.212, 3.795, 19.044], [1.209, 12.019, 19.048], [1.208, 7.916, 19.043], [4.264, 3.821, 20.258], [4.254, 11.99, 20.272], [4.248, 7.923, 20.268], [-0.092, 3.829, 20.257], [-0.116, 11.99, 20.27], [-0.107, 7.918, 20.27], [2.288, 1.757, 21.072], [1.738, 9.992, 21.129], [1.894, 5.888, 21.185], [6.64, 1.77, 21.072], [6.091, 9.984, 21.122], [6.125, 5.849, 21.129]]}}, {"contact_face": "(110)", "contact_strains_percent": [6.4, 6.2], "area_angstrom2": 53.6, "formula": "Al14B64Ga12Gd13Sb26", "electron_barrier_eV": 0.64, "hole_barrier_eV": 0.21, "interface_energy_J_per_m2": 0.91, "rough_electron_barriers_at_the_semiconductors_upper_and_lower_faces_from_the_field_in_its_middle_eV": [0.57, 0.71], "k_mesh": [4, 4, 1], "largest_force_eV_per_angstrom": 0.11, "relaxation_settled": true, "thickest_mixed_layer_angstrom": 0.4, "contact_atoms": 77, "contact_atoms_over_3.6_angstrom_from_the_semiconductors": 59, "structure_from_the_learned_potential": {"lattice_angstrom": [[4.358, 6.152, 0.0], [-4.358, 6.152, 0.0], [-0.363, -3.453, 43.8]], "species": ["Gd", "Gd", "B", "B", "B", "B", "B", "B", "B", "B", "B", "B", "B", "B", "B", "B", "B", "B", "Gd", "Gd", "Al", "Al", "Sb", "Sb", "Sb", "Sb", "Ga", "Ga", "Al", "Al", "Sb", "Sb", "Sb", "Sb", "Ga", "Ga", "Sb", "Al", "Sb", "Al", "Ga", "Sb", "Ga", "Sb", "Sb", "Al", "Sb", "Al", "Ga", "Sb", "Ga", "Sb", "Sb", "Al", "Sb", "Al", "Ga", "Sb", "Ga", "Sb", "Sb", "Sb", "Al", "Al", "Ga", "Ga", "Sb", "Sb", "Sb", "Sb", "Al", "Gd", "Al", "B", "B", "Gd", "Gd", "B", "B", "B", "B", "B", "B", "B", "B", "B", "B", "Gd", "B", "B", "B", "B", "Gd", "B", "B", "B", "B", "B", "B", "B", "B", "B", "B", "B", "B", "Gd", "Gd", "B", "B", "B", "B", "B", "B", "B", "B", "B", "B", "B", "B", "Gd", "Gd", "B", "B", "B", "B", "B", "B", "B", "B"], "cartesian_positions_angstrom": [[2.204, 8.873, -18.872], [-2.174, 8.871, -18.873], [1.316, 5.323, -18.749], [-3.044, 5.328, -18.752], [-1.278, 5.327, -18.747], [3.079, 5.327, -18.753], [0.02, 6.13, -17.816], [0.017, 12.288, -17.825], [0.02, 4.376, -17.867], [0.021, 10.532, -17.864], [0.02, 9.158, -16.896], [0.019, 3.007, -16.895], [0.017, 7.396, -16.674], [0.017, 1.249, -16.68], [1.404, 8.301, -16.382], [-1.368, 2.154, -16.38], [-1.368, 8.304, -16.384], [1.404, 2.155, -16.38], [-2.184, 5.803, -16.217], [2.213, 5.802, -16.218], [2.189, 9.11, -14.335], [-2.178, 9.11, -14.335], [0.008, 10.784, -14.086], [0.008, 4.644, -14.098], [2.188, 7.682, -12.034], [-2.172, 7.682, -12.035], [0.006, 12.298, -11.933], [0.006, 6.147, -11.938], [-2.175, 9.242, -9.848], [2.185, 9.243, -9.847], [0.006, 4.624, -9.769], [0.006, 10.774, -9.766], [2.183, 7.706, -7.65], [-2.176, 7.706, -7.65], [0.002, 6.17, -7.609], [0.002, 12.322, -7.608], [0.0, 10.772, -5.448], [2.179, 3.076, -5.448], [0.0, 4.62, -5.448], [-2.179, 3.076, -5.448], [4.358, 6.152, -3.269], [-2.179, 7.684, -3.269], [0.0, 6.152, -3.269], [2.179, 7.684, -3.269], [0.0, 10.772, -1.09], [2.179, 3.076, -1.09], [0.0, 4.62, -1.09], [-2.179, 3.076, -1.09], [4.358, 6.152, 1.09], [-2.179, 7.684, 1.09], [0.0, 6.152, 1.09], [2.179, 7.684, 1.09], [0.0, 10.772, 3.269], [2.179, 3.076, 3.269], [0.0, 4.62, 3.269], [-2.179, 3.076, 3.269], [4.358, 6.152, 5.448], [-2.179, 7.684, 5.448], [0.0, 6.152, 5.448], [2.179, 7.684, 5.448], [-0.011, 4.561, 7.571], [-0.013, 10.738, 7.591], [-2.191, 9.204, 7.641], [2.164, 9.194, 7.666], [-0.046, 6.074, 9.714], [-4.275, 6.094, 9.734], [2.156, 7.635, 9.859], [-2.122, 7.759, 9.874], [-0.381, 4.732, 11.962], [-0.264, 10.89, 11.992], [1.608, 8.96, 12.229], [0.207, 1.754, 12.29], [-0.69, 7.43, 12.588], [2.516, 8.05, 14.108], [0.849, 7.998, 14.098], [1.763, 4.446, 14.278], [-2.593, 5.46, 14.324], [-1.902, 8.028, 14.282], [0.893, 1.876, 14.677], [-0.543, 0.964, 14.774], [-0.49, 8.901, 14.822], [-0.512, 2.771, 14.865], [-0.465, 7.166, 14.859], [3.802, 5.804, 15.885], [-0.436, 10.188, 15.912], [-0.544, 4.118, 15.906], [-0.427, 5.881, 15.926], [1.754, 7.611, 16.613], [0.808, 11.15, 16.798], [0.82, 4.927, 16.796], [2.577, 4.893, 16.844], [-1.775, 5.036, 16.842], [-2.135, 8.018, 16.924], [-0.413, 10.218, 17.674], [-0.491, 4.092, 17.646], [3.878, 5.866, 17.639], [-0.422, 5.869, 17.686], [-0.299, 8.925, 18.727], [-0.381, 2.793, 18.677], [-0.312, 7.149, 18.734], [-0.36, 1.031, 18.662], [-1.606, 8.045, 19.605], [2.736, 8.035, 19.576], [0.998, 8.017, 19.585], [0.969, 1.911, 19.537], [-2.711, 4.603, 19.5], [1.442, 4.981, 19.511], [-0.317, 7.137, 20.453], [-0.308, 0.989, 20.391], [-0.308, 8.896, 20.458], [-0.332, 2.766, 20.418], [-0.357, 5.807, 21.429], [4.033, 5.809, 21.387], [-0.349, 4.044, 21.463], [-0.335, 10.2, 21.462], [-1.646, 4.942, 22.294], [2.72, 4.97, 22.266], [0.955, 4.962, 22.297], [0.956, 11.103, 22.294], [1.877, 8.41, 22.365], [-2.528, 8.483, 22.326], [-0.337, 4.081, 23.215], [-0.344, 10.246, 23.206], [-0.348, 5.846, 23.139], [4.013, 5.865, 23.112], [-0.341, 2.786, 24.254], [-0.347, 8.941, 24.244], [-0.343, 1.006, 24.162], [-0.346, 7.153, 24.17]]}, "structure_relaxed_in_r2scan": {"lattice_angstrom": [[4.358, 6.152, 0.0], [-4.358, 6.152, 0.0], [-0.375, -3.603, 44.026]], "species": ["Gd", "Gd", "B", "B", "B", "B", "B", "B", "B", "B", "B", "B", "B", "B", "B", "B", "B", "B", "Gd", "Gd", "Al", "Al", "Sb", "Sb", "Sb", "Sb", "Ga", "Ga", "Al", "Al", "Sb", "Sb", "Sb", "Sb", "Ga", "Ga", "Sb", "Al", "Sb", "Al", "Ga", "Sb", "Ga", "Sb", "Sb", "Al", "Sb", "Al", "Ga", "Sb", "Ga", "Sb", "Sb", "Al", "Sb", "Al", "Ga", "Sb", "Ga", "Sb", "Sb", "Sb", "Al", "Al", "Ga", "Ga", "Sb", "Sb", "Sb", "Sb", "Al", "Gd", "Al", "B", "B", "Gd", "Gd", "B", "B", "B", "B", "B", "B", "B", "B", "B", "B", "Gd", "B", "B", "B", "B", "Gd", "B", "B", "B", "B", "B", "B", "B", "B", "B", "B", "B", "B", "Gd", "Gd", "B", "B", "B", "B", "B", "B", "B", "B", "B", "B", "B", "B", "Gd", "Gd", "B", "B", "B", "B", "B", "B", "B", "B"], "cartesian_positions_angstrom": [[2.188, 8.942, -18.836], [-2.175, 8.944, -18.84], [1.3, 5.47, -18.778], [-3.059, 5.47, -18.782], [-1.294, 5.471, -18.778], [3.063, 5.47, -18.778], [0.003, 6.297, -17.849], [0.003, 12.45, -17.851], [0.003, 4.512, -17.901], [0.002, 10.665, -17.899], [0.002, 9.28, -16.958], [0.004, 3.127, -16.958], [0.003, 7.548, -16.663], [0.003, 1.396, -16.664], [1.39, 8.425, -16.351], [-1.384, 2.272, -16.351], [-1.384, 8.425, -16.353], [1.39, 2.274, -16.353], [-2.178, 5.912, -16.225], [2.183, 5.91, -16.226], [2.179, 9.148, -14.27], [-2.176, 9.152, -14.274], [0.003, 10.801, -14.102], [0.001, 4.642, -14.105], [2.179, 7.666, -12.025], [-2.178, 7.67, -12.029], [0.002, 12.287, -11.912], [-0.0, 6.134, -11.916], [-2.178, 9.216, -9.833], [2.179, 9.216, -9.832], [0.001, 4.609, -9.768], [-0.001, 10.762, -9.766], [2.179, 7.68, -7.634], [-2.178, 7.681, -7.634], [0.0, 6.146, -7.61], [0.001, 12.3, -7.608], [0.0, 10.772, -5.448], [2.179, 3.076, -5.448], [0.0, 4.62, -5.448], [-2.179, 3.076, -5.448], [4.358, 6.152, -3.269], [-2.179, 7.684, -3.269], [0.0, 6.152, -3.269], [2.179, 7.684, -3.269], [0.0, 10.772, -1.09], [2.179, 3.076, -1.09], [0.0, 4.62, -1.09], [-2.179, 3.076, -1.09], [4.358, 6.152, 1.09], [-2.179, 7.684, 1.09], [0.0, 6.152, 1.09], [2.179, 7.684, 1.09], [0.0, 10.772, 3.269], [2.179, 3.076, 3.269], [0.0, 4.62, 3.269], [-2.179, 3.076, 3.269], [4.358, 6.152, 5.448], [-2.179, 7.684, 5.448], [0.0, 6.152, 5.448], [2.179, 7.684, 5.448], [-0.006, 4.587, 7.564], [-0.001, 10.741, 7.58], [-2.193, 9.206, 7.639], [2.183, 9.203, 7.664], [-0.026, 6.109, 9.698], [-4.276, 6.076, 9.728], [2.175, 7.653, 9.868], [-2.13, 7.738, 9.853], [-0.348, 4.79, 11.946], [-0.242, 10.858, 11.98], [1.588, 8.922, 12.253], [0.142, 1.774, 12.274], [-0.682, 7.422, 12.651], [2.519, 8.058, 14.111], [0.82, 8.019, 14.137], [1.78, 4.532, 14.274], [-2.592, 5.423, 14.338], [-1.902, 8.042, 14.364], [0.863, 1.9, 14.643], [-0.557, 0.966, 14.777], [-0.506, 8.929, 14.88], [-0.52, 2.803, 14.872], [-0.474, 7.161, 14.91], [3.843, 5.847, 15.948], [-0.442, 10.206, 15.988], [-0.503, 4.102, 15.976], [-0.44, 5.886, 16.003], [1.712, 7.842, 16.655], [0.83, 11.164, 16.866], [0.839, 4.956, 16.875], [2.603, 4.945, 16.901], [-1.754, 5.016, 16.908], [-2.217, 8.099, 17.018], [-0.417, 10.245, 17.749], [-0.459, 4.08, 17.729], [3.897, 5.891, 17.713], [-0.424, 5.872, 17.763], [-0.353, 8.96, 18.823], [-0.395, 2.8, 18.79], [-0.366, 7.169, 18.818], [-0.398, 1.023, 18.774], [-1.658, 8.067, 19.7], [2.687, 8.051, 19.665], [0.936, 8.051, 19.679], [0.918, 1.91, 19.649], [-2.607, 4.767, 19.635], [1.629, 5.019, 19.647], [-0.37, 7.157, 20.558], [-0.375, 0.998, 20.519], [-0.358, 8.937, 20.571], [-0.381, 2.78, 20.545], [-0.379, 5.848, 21.572], [3.984, 5.854, 21.56], [-0.381, 4.065, 21.603], [-0.372, 10.227, 21.61], [-1.675, 4.97, 22.463], [2.687, 4.979, 22.457], [0.918, 4.97, 22.462], [0.917, 11.129, 22.465], [1.811, 8.216, 22.462], [-2.538, 8.255, 22.461], [-0.375, 4.085, 23.366], [-0.377, 10.246, 23.368], [-0.379, 5.875, 23.301], [3.984, 5.887, 23.294], [-0.37, 2.796, 24.424], [-0.374, 8.951, 24.422], [-0.372, 1.017, 24.357], [-0.374, 7.166, 24.357]]}}], "notes_on_the_results": {"known_limit": "Where our DFT code holds a lanthanide's 4f shell in the core, it uses pslibrary's PAW files with an added f projector. That projector was set by agreement with VASP, so a repeat in VASP isn't wholly independent. ", "notes": ["in cell 2 the two interfaces together are rich in the semiconductor's anions, as the search could choose among a face's endings and add atoms; a real contact with fewer to draw on could have another barrier", "the relaxation of cell 2 stopped before it had settled, so those values aren't a fully relaxed interface's", "the chemical potentials given are in the middle of the range that the two crystals allow; the search could add or remove atoms at those, as if from a reservoir, and the interface energy includes what that gained; had the two crystals been their only source, with pure elements left over, the same cells would give about 1.7 J/m², or less if those elements reacted in turn", "at electron barriers under 0.15 eV the Fermi level is inside r²SCAN's own conduction band, whose electrons may hold the barrier up"]}, "run_times": ["structure search with the learned potential PET-MAD, 4 runs (129 to 230 atoms): 850 to 1,550 s each on 16 vCPUs (AMD EPYC, Intel Xeon).", "r²SCAN relaxation in our DFT code, 3 runs (129 to 230 atoms): 372 to 5,254 s each on 16 vCPUs (AMD EPYC, Intel Xeon).", "r²SCAN single point in our DFT code, 2 runs (222 to 230 atoms): 218 to 232 s each on 60 vCPUs (AMD EPYC).", "r²SCAN single point in our DFT code (129 atoms): 273 s on 16 vCPUs (AMD EPYC)."]}